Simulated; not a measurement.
{"formula": "Ca2CuO2Cl2", "space_group": "I4/mmm", "property": "altermagnetism and spin splitting", "method": {"name": "r²SCAN+U (U = 3 eV on Cu)", "program": "dft", "known_error": "Its classing of a given order agreed with a second analysis for all 137 antiferromagnets in our tests, so it is as sure as the calculated order and structure."}, "notes": ["In the calculated order, spins are opposed in all of the Cu–Cu pairs at 3.86 Å and in none at 5.45 Å. The real crystal's pattern can be another.", "The remaining notes are on the crystal's structure and ground state.", "In our tests on ten oxides and oxychlorides of divalent Cu, the gap in r²SCAN with a U missed measured ones by 0.4 eV on average, and was from 1.0 too narrow to 0.4 too wide.", "r²SCAN+U can choose the wrong magnetic order, or give one to a crystal that really has none."], "values": {"is_altermagnet": false, "largest_spin_moment_within_a_sphere_μB": 0.59}, "measured": ["Measured: ordered moment 0.25 μB (for Cu, neutron diffraction)."], "structure": {"cell": {"a": 3.856, "c": 15.171}, "sites": [["Ca", "4e", 0, 0, 0.3974], ["Cu", "2a", 0, 0, 0], ["O", "4c", 0, 0.5, 0], ["Cl", "4e", 0, 0, 0.1809]], "relaxed_in": "r²SCAN+U (U = 3 eV on Cu)", "starting_structure": "a measured one from the Crystallography Open Database"}, "ground_state": {"method": "r²SCAN+U", "program": "dft", "energy_above_hull_meV_per_atom": 0, "magnetic_order": "antiferromagnetic"}, "notes_on_the_results": {"notes": ["It isn't an altermagnet, since a translation takes one spin's atoms to the other's, which makes the two spins' bands the same at every k-point. None of the orders that were searched is one."]}}